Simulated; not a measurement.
{"formula": "WMo3", "space_group": "Cmcm", "property": "surface energy and work function", "of": {"face": "(0 0 1)", "termination": "WMo3, with WMo3 at 2.23 Å beneath it as cut"}, "method": {"name": "r²SCAN on a slab", "program": "dft", "known_error": "In our r²SCAN tests, work functions were 0.2 eV too low on average and up to 0.7 (37 faces of 16 crystals), and five elements' mean surface energies within 21% of measurement; compounds' are untested."}, "notes": ["The surface stress is rough: in our test on one face of a metal, it went from 0.8 to 1.9 N/m with the mesh and the thickness.", "The cut breaks 32.0 Mo–Mo (2.73 to 3.16 Å), 21.3 W–Mo (2.73 to 3.16 Å) and 3.6 W–W (3.15 Å) bonds per nm², for the two new faces together.", "The slab is bare and stoichiometric. A learned potential (PET-OMat) chose its cut and starting positions, from which r²SCAN relaxed it. A reconstruction may have been missed, and no other thickness was tried.", "The values leave out spin–orbit coupling."], "values": {"surface_energy_J_per_m2": 3.15, "work_function_eV": 4.65, "tensile_surface_stress_averaged_over_directions_N_per_m": 3.2, "outer_atoms_move_out_from_slab_middle_A": {"W": -0.12, "Mo": -0.08}}, "structure": {"cell": {"a": 6.311, "b": 8.927, "c": 4.462}, "sites": [["W", "4c", 0, 0.1243, 0.25], ["Mo", "4c", 0, 0.6257, 0.25], ["Mo", "8g", 0.2496, 0.375, 0.25]], "relaxed_in": "r²SCAN", "starting_structure": "a calculated one from the Alexandria database", "slab": {"atoms": 24, "thickness_A": 13.4, "surface_cell": {"a": 5.47, "b": 5.47, "gamma": 109.5}}}, "ground_state": {"method": "r²SCAN", "program": "dft", "energy_above_hull_meV_per_atom": 3, "magnetic_order": "none"}, "run_times": {"this_property": ["The learned potential PET-OMat, first guess at the structure, which DFT may not use (8 atoms): 10 s on 4 vCPUs (AMD EPYC).", "The learned potential PET-OMat, screening and relaxations of candidate slabs, 3 runs (at most 112 atoms): from 29 s (1 face) to 71 s (12 faces) on 16 vCPUs, summing to 2.4 min.", "r²SCAN relaxation in a fixed cell, 3 runs (24 atoms, cell with vacuum): from 18 s (49 k-points, 5 steps) to 30 s (63 k-points, 5 steps) on 16 vCPUs, summing to 75 s.", "r²SCAN single point, 6 runs: from 13 s (8 atoms, 1,500 k-points) to 28 s (24 atoms, 130 k-points, cell with vacuum) on 16 vCPUs (AMD EPYC), summing to 2.0 min.", "Together these used 92 vCPU-minutes.", "These runs were for 3 cuts of its faces together."]}}